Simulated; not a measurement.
{"formula": "LaEuRu4Si4", "space_group": "P4/mmm", "property": "plasma frequency and Fermi velocity", "method": {"name": "r²SCAN", "program": "The DFT code and BoltzTraP2 26.3.1", "known_error": "In our tests on 28 metals, its plasma frequencies missed the measured ones by 13% in the median and were mostly too high, most of all in the magnets Fe and FeSn, at 1.7 and 2.6 times the measured."}, "notes": ["BoltzTraP2 interpolated the bands from 126 irreducible k-points. The sums over the Fermi surface are at 300 K, without spin–orbit coupling. The plasma frequency is Drude's, unscreened. All electrons are taken to have one mean free path λ, which isn't calculated. Correlations that make electrons heavier are left out.", "These are the figures of the magnetic order that is given, and can change much with that order.", "The remaining notes are on the crystal's structure and ground state.", "r²SCAN puts Eu's filled 4f levels too high, which narrows the gap of a compound of divalent Eu or closes it, and its volume can be 5% too small. It also binds trivalent Eu too weakly, by about 0.6 eV for each Eu atom beyond its usual error, in our test against measurement.", "r²SCAN can choose the wrong magnetic order in a metal."], "caution": "The crystal's structure or ground state is in some doubt; see the notes after the results.", "structure": {"cell": {"a": 4.219, "c": 9.921}, "sites": [["La", "1a", 0, 0, 0], ["Eu", "1d", 0.5, 0.5, 0.5], ["Ru", "4i", 0, 0.5, 0.2513], ["Si", "2g", 0, 0, 0.3612], ["Si", "2h", 0.5, 0.5, 0.143]], "relaxed_in": "r²SCAN", "starting_structure": "a guess, made by putting other elements into another crystal's structure, and relaxing or resizing it with learned potentials"}, "values": {"plasma_frequency_eV": 3.57, "rms_fermi_velocity_1e5_m_per_s": 3.78, "resistivity_times_mean_free_path_1e-16_ohm_m2": 16.2, "lowest_plasma_frequency_eV": 3.14, "highest_plasma_frequency_eV": 4.3, "resistivity_times_mean_free_path_along_best_axis_1e-16_ohm_m2": 11.7, "resistivity_times_mean_free_path_along_worst_axis_1e-16_ohm_m2": 20.2, "spin_polarisation_of_current_percent": -10}, "ground_state": {"method": "r²SCAN", "program": "dft", "energy_above_hull_meV_per_atom": 3, "magnetic_order": "ferromagnetic", "kind_of_order_is_decided_in_this_method": false}, "notes_on_the_results": {"notes": ["The plasma frequency is 3.14 eV in the ab plane and 4.30 along c, with a root mean square of 3.57.", "The resistivity times λ is 20.2 × 10⁻¹⁶ Ω m² in the ab plane and 11.7 along c, with a harmonic mean of 16.2.", "The mean plasma frequency is 2.40 eV for the majority spin and 2.64 eV for the minority spin, which add in squares. In these sums the two spins have 0.39 and 0.21 states per eV and atom, with root-mean-square velocities of 3.15 and 4.74 × 10⁵ m/s. With one relaxation time, the current's spin polarisation is 10%, in favour of the minority spin.", "The remaining notes are on the crystal's structure and ground state.", "The magnetic order is undecided, since the lowest states are too close to rank with confidence."]}, "run_times": {"this_property": ["r²SCAN single point with band energies, 3 runs (10 atoms, 576 k-points, spin-polarised): from 18 s (bands at 56 k-points) to 37 s (bands at 320 k-points) on 16 vCPUs (Intel Xeon), summing to 89 s.", "BoltzTraP2, band interpolation and Boltzmann transport, 2 runs (10 atoms, 26 bands): 8 s (56 irreducible k-points) and 8 s (126 irreducible k-points) on 4 vCPUs (AMD EPYC).", "Together these used 25 vCPU-minutes."]}}